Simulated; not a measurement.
{"formula": "PuF3", "space_group": "P6_3/mmc", "property": "magnetic ordering temperature, exchange couplings and magnons", "method": {"name": "r²SCAN+U (U = 1 eV on Pu) fit to collinear orders' energies, with a classical Monte Carlo", "program": "The DFT code and UppASD 6.0.2", "known_error": "Our tests had too few crystals with such spins to give its error."}, "notes": ["These values belong to the calculated collinear order, which may well not be the real one, and another order would have others.", "The couplings are from the energies of collinear orders, with the relaxed crystal held. 17 runs were made, in cells of up to 32 atoms. The k-meshes have 24 to 144 points.", "The Curie–Weiss temperature is much rougher than an ordering temperature, and can have the wrong sign where couplings compete.", "With the same couplings, quantum spins S would have mean-field and Curie–Weiss temperatures (S + 1)/S times as large as these classical ones.", "With a U the couplings and magnons may still be too strong. Classical spins order too low, which can hide that in the temperature.", "The remaining notes are on the crystal's structure and ground state.", "A real form can lie above another if it is made at high pressure or temperature. DFT can also misrank two forms, as r²SCAN puts rutile above anatase, and hcp Co above bcc.", "With spin–orbit coupling a gap in r²SCAN+U is usually too narrow, so it needn't be nearer the real one than the gap without.", "r²SCAN+U can choose the wrong magnetic order, or give one to a crystal that really has none."], "caution": "The crystal's structure or ground state is in some doubt; see the notes after the results.", "values": {"curie_temperature_K": null}, "structure": {"cell": {"a": 4.107, "c": 7.179}, "sites": [["Pu", "2c", "1/3", "2/3", 0.25], ["F", "2b", 0, 0, 0.25], ["F", "4f", "1/3", "2/3", 0.5792]], "relaxed_in": "r²SCAN+U (U = 1 eV on Pu)", "starting_structure": "a calculated one from the Materials Project"}, "ground_state": {"method": "r²SCAN+U", "program": "dft", "energy_above_hull_meV_per_atom": 15, "magnetic_order": "ferromagnetic", "kind_of_order_is_decided_in_this_method": false}, "notes_on_the_results": {"notes": ["Because of the f moments of Pu, none of the figures below is given as a value.", "They are fitted to E = −Σ J e·e over pairs of unit vectors, so a positive J favours parallel spins. There are 7 couplings, out to 8.2 Å, which take in those of longer bonds. Of the couplings, 1 is too small to tell from none, and taken as none. The fit misses the energies by 0.00 meV per spin, where those energies span 2.9 meV per spin. The spins are Pu 5.0 μB, by the orders' net moments. Spin–orbit coupling is left out, and the functional describes the f moments of Pu badly, so what follows may be far from the truth.", "The chief couplings in meV, each with the first atom's number of such neighbours: Pu–Pu +0.59 (6 at 4.11 Å), +0.13 (6 at 4.30 Å), 0.00 (6 at 5.95 Å), 0.00 (6 at 7.11 Å), −0.04 (2 at 7.18 Å), 0.00 (12 at 7.23 Å).", "All of one atom's couplings add up to: Pu +4.31 meV.", "In the model this order is stable against every small turn, so no spiral, canting or other order lies lower.", "In a classical Monte Carlo (UppASD) it orders at 12 K, against 17 K in mean field. The Curie–Weiss temperature is +17 K.", "Magnons, by UppASD's linear spin-wave theory without anisotropy: their band is 2.5 meV wide, and the stiffness D of ħω = Dq² is 3.9 meV Å², the geometric mean of three principal values that run from 1.4 to 6.5. That is an exchange stiffness A of 0.15 pJ/m.", "The remaining notes are on the crystal's structure and ground state.", "The crystal lies 15 meV per atom above another structure of this formula, one built by analogy with a form of NdF₃, in space group P-3c1.", "The ground state's moments on plutonium are the spins alone, without the orbital moments that spin–orbit coupling brings. The real moments on plutonium, and their order, may be quite different, or they may vanish.", "The magnetic order is undecided, since the lowest states are too close to rank with confidence."]}, "run_times": {"this_property": ["r²SCAN+U single point, 13 runs (spin-polarised): from 21 s (8 atoms, 144 k-points) to 2.5 min (32 atoms, 24 k-points) on 4 vCPUs (AMD EPYC), summing to 13 min.", "r²SCAN+U single point, 4 runs (32 atoms, spin-polarised): from 28 s (36 k-points) to 48 s (24 k-points) on 16 vCPUs (AMD EPYC), summing to 2.5 min.", "UppASD, classical Heisenberg Monte Carlo temperature scan with the model's ground state and spin waves (2 spins and 38 couplings per cell, supercells of some thousands of spins): 19 s on 16 vCPUs (Intel Xeon).", "Together these used 98 vCPU-minutes."]}}